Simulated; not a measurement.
{"formula": "HfFe2B2", "space_group": "I4/mmm", "property": "magnetic moments under pressure", "method": {"name": "r²SCAN, from cells of slightly less and more volume with the shape and atoms relaxed, at 0 K", "program": "dft", "known_error": "In our tests of r²SCAN on three strongly magnetic metals, the net moment's fall with pressure was within 12% of the measured one in two of them, but three times too small in YFe₂, and in 29 crystals whose d ln m/d ln V was 1 or more, another meta-GGA found no magnetic order in half, and typically differed by a factor of two in the rest."}, "notes": ["The values leave out spin–orbit coupling.", "The remaining notes are on the crystal's structure and ground state.", "r²SCAN puts the magnetic metals Cr, Fe and Co too low in energy beside many of their compounds, so one that has been made can seem unstable, most of all where that element is among its competing phases.", "r²SCAN can give a metal moments that are too large, or that the real one lacks, and can choose the wrong order."], "caution": "The crystal's structure or ground state is in some doubt; see the notes after the results.", "structure": {"cell": {"a": 3.369, "c": 9.214}, "sites": [["Hf", "2a", 0, 0, 0], ["Fe", "4d", 0, 0.5, 0.25], ["B", "4e", 0, 0, 0.4039]], "relaxed_in": "r²SCAN", "starting_structure": "a calculated one, made by putting other elements into a structure from the Materials Project or the Crystallography Open Database and relaxing it with the learned potential PET-OMat"}, "values": {"log_moment_slope_with_log_volume": 1.2, "hydrostatic_bulk_modulus_GPa": 230}, "ground_state": {"method": "r²SCAN", "program": "dft", "energy_above_hull_meV_per_atom": 76, "magnetic_order": "ferromagnetic", "kind_of_order_is_decided_in_this_method": false}, "notes_on_the_results": {"notes": ["With 2% less and more volume (steps of 0.02 in ln V), and the shape and atoms relaxed, in the same magnetic order, the pressure changes by +4.80 and −4.39 GPa, which is a bulk modulus of 230 GPa. Each 1% of volume changes a by 0.32% and c by 0.36%.", "The integral of the spin density's size, which is 0.94 μB per atom, changes by −2.37% when squeezed and by +2.41% when stretched, so d ln m/d ln V is 1.20. The net moment changes by −0.062 and +0.058 μB per formula unit.", "The remaining notes are on the crystal's structure and ground state.", "The magnetic order is undecided, since the lowest states are too close to rank with confidence."]}, "run_times": {"this_property": ["r²SCAN relaxation in a fixed cell, 5 runs (5 atoms, 1,728 k-points, spin-polarised, 3 steps): 9 to 13 s each on 16 vCPUs, summing to 53 s."]}}